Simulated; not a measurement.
{"formula": "SrSnSi", "space_group": "C2/m", "property": "optical response and colour of a metal", "method": {"name": "r²SCAN", "program": "dft", "known_error": "In our tests on 21 metals, its reflectance near 633 nm missed the measured one by 4 percentage points in the median, but by 19 to 28 in copper, TiN and AuAl₂, and in an earlier test by 38 in VN."}, "notes": ["The spectrum is that of independent particles, without local fields or spin–orbit coupling. The free electrons' damping isn't calculated, but taken as 0.1 eV. The transitions between bands are smeared by 0.1 eV, and their lifetimes, which would smooth peaks and dips, are left out.", "A reflectance is a flat surface's at normal incidence, and the colour is that of its mirror reflection in daylight. They and ε are means over polarisations. The film is free-standing and has that mean ε, and the sunlight is AM1.5G. The sphere is far smaller than the wavelength, and a value for a range is a mean over photon energy. The dip is the lowest clear local minimum from 390 to 750 nm, and its place is only rough.", "The lowest plasmon is taken as the first energy at which ε₁ rises through zero with an ε₂ under 2, or under 5 if that zero is sharp. The strongest peak of energy loss can lie far higher. Over 8 eV ε₁ often grazes zero, so the plasmon can be many eV wide, and another zero could have counted. Its energy hasn't been tested against measurement."], "structure": {"cell": {"a": 12.138, "b": 4.201, "c": 6.866, "beta": 97.96}, "sites": [["Sr", "4i", 0.1733, 0, 0.2094], ["Sn", "4i", 0.0947, 0, 0.6646], ["Si", "4i", 0.4299, 0, 0.1062]], "relaxed_in": "r²SCAN", "starting_structure": "a calculated one from the Alexandria database"}, "values": {"unscreened_plasma_energy_of_free_electrons_eV": 1.66, "least_unscreened_plasma_energy_over_polarisations_eV": 1.24, "polarisation_of_plasmon_and_onset": "in the direction in which the crystal conducts best", "lowest_plasmon_eV": 12.68, "interband_onset_eV": 0.32, "reflectance_percent": {"450 nm": 48, "550 nm": 47, "633 nm": 44, "650 nm": 44}, "permittivity_at_633_nm": {"ε1": 13, "ε2": 14}, "dip_in_reflectance": {"wavelength_nm": 720, "reflectance_percent": 44}, "interband_ε2": {"0.5 eV": 2.1, "0.75 eV": 5.2, "1 eV": 7.1, "1.25 eV": 15, "1.5 eV": 16, "2 eV": 15, "3 eV": 15, "5 eV": 6.5}, "colour_CIELAB": {"L*": 74, "a*": -2, "b*": -2, "C*": 3}, "sunlight_absorbed_by_an_opaque_piece_percent": 55, "daylight_through_a_10_nm_film_percent": 24, "width_of_hyperbolic_range_eV": 0.0, "absorption_of_a_small_sphere_in_water_um2_per_um3": {"400 to 700 nm": 11, "700 to 1350 nm": 3.3}, "mean_interband_ε2_from_800_to_2500_nm": 9.7}, "ground_state": {"method": "r²SCAN", "program": "dft", "energy_above_hull_meV_per_atom": 56, "magnetic_order": "none"}, "notes_on_the_results": {"notes": ["The free electrons' plasma energy is 1.66 eV (2.2 at 25° from c, 1.4 along b and 1.2 at 17° from a). The plasmon is given for light polarised in the direction in which the crystal conducts best. That polarisation's ε₁ first rises through zero at 0.39 eV, but with an ε₂ of 10 that is too damped to count as a plasmon. The lowest zero that is sharp, or has little loss, is the plasmon at 12.68 eV.", "Up to 8 eV, the mean ε₂ of the transitions between bands has local peaks of 18 at 1.4 eV and 21 at 2.4 eV. For light polarised in the direction in which the crystal conducts best, the ε₂ of the transitions between bands first reaches 1 at 0.32 eV. A clear window, in which it stays under 1 just above the plasmon, is looked for only where the plasmon lies under 5 eV.", "At 633 nm, depending on the polarisation, the reflectance runs from 42 to 49%, a contrast of 7 points.", "The absorption of a small sphere of it in water has no strong, clear peak between 0.5 and 5 eV, but rises to 78 μm² per μm³ by 5 eV. The sphere's plasmon needs ε₁ near −3.5 and a small ε₂.", "From 3.36 eV to 4.27 eV, ε₁ is negative for one polarisation and positive for another, and that is the widest of several such stretches. But to count as hyperbolic it has to be larger in size than ε₂ in both, and no such range is 0.05 eV wide. Within that stretch it comes nearest at 3.72 eV, where ε is −6.1 + 15i along b and 3.6 + 12i perpendicular to the bc plane."]}, "run_times": {"this_property": ["r²SCAN single point with independent-particle optics (6 atoms, 360 k-points, 180-point k-mesh for the optics, 87 bands, k·p interpolation between the k-points): 76 s on 4 vCPUs (AMD EPYC)."]}}